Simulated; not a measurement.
{"formula": "VB", "space_group": "Pnma", "property": "relaxed structure and formation energy", "method": {"name": "r²SCAN", "program": "dft", "known_error": "On alloys and other crystals with few anions or none in our tests, it missed measured formation enthalpies by 0.05 eV per atom and volumes by 1.5% on average. Its competing phases and elements may have used one too. Put on one zero, their energies agreed within 0.13 meV per atom in nine of ten, but about one magnetic run in fifty ended in another state."}, "notes": ["A learned potential took the relaxation's first steps, and DFT finished it. No distortion of lower symmetry was looked for, except any that an order of spins or orbitals brings, so the crystal may be unstable against one.", "The hull is built from a list of measured and predicted phases of these elements, in the same method. Most of those were relaxed by a learned potential and then loosely by DFT, which in a few left the potential's cell as it was.", "In our tests the cohesive energies of 22 transition metals missed by 0.4 eV per atom on average, and a compound carries its elements' errors in proportion.", "The states at the Fermi level are averaged over about 0.1 eV.", "The formation energy is relative to bcc V and α-rhombohedral B."], "structure": {"cell": {"a": 5.647, "b": 2.967, "c": 4.294}, "sites": [["V", "4c", 0.1727, 0.25, 0.12], ["B", "4c", 0.0342, 0.25, 0.608]], "relaxed_in": "r²SCAN", "before_relaxation": {"source": "a calculated one from the Alexandria database", "space_group": "Pnma", "cell": {"a": 5.675, "b": 2.977, "c": 4.308}, "sites": [["V", "4c", 0.1729, 0.25, 0.1199], ["B", "4c", 0.0336, 0.25, 0.6077]]}}, "values": {"formation_energy_eV_per_atom": -0.909, "energy_above_hull_meV_per_atom": 9, "cohesive_energy_eV_per_atom": 6.34, "band_gap_eV": 0.0, "states_at_fermi_level_per_eV_per_atom": 0.24, "unenhanced_sommerfeld_coefficient_mJ_per_K2_per_mol_of_atoms": 0.56, "density_g_per_cm3": 5.7, "volume_Å3_per_atom": 8.99, "magnetic_order": "none", "dimensions_of_bonding": 3, "is_polar": false, "nearest_neighbours_Å": {"B–B": 1.79, "V–B": 2.22}, "neighbours": {"V": "7 B at 2.22 to 2.33 Å and 10 V at 2.66 to 3.04 Å", "B": "2 B at 1.79 Å (112° apart) and 7 V at 2.22 to 2.33 Å"}, "lowest_mixture_of_other_formulas": [{"formula": "V5B6", "space_group": "Cmmm", "share_of_atoms": 0.688, "formation_energy_eV_per_atom": -0.891, "structure_is_from": "the Materials Project"}, {"formula": "V3B2", "space_group": "P4/mbm", "share_of_atoms": 0.312, "formation_energy_eV_per_atom": -0.796, "structure_is_from": "the Materials Project"}], "energy_above_that_mixture_meV_per_atom": -48}, "measured": ["Measured on VB (Cmcm): band gap 0 eV (metallic, no gap).", "Measured on VB (Cmcm): density 5.6 g/cm³.", "Measured on VB (orthorhombic, Cmcm): density 5.6 g/cm³ (theoretical density).", "Measured on VB (Cmcm): formation enthalpy -138.49 kJ/mol (298 K).", "Measured on VB (Cmcm): volume 9.16 Å³/atom (295 K, diffraction).", "Measured on VB (Cmcm): volume 9.43 Å³/atom (diffraction)."], "notes_on_the_results": {"notes": ["The crystal lies 9 meV per atom above another structure of this formula, a measured one (COD 2107291) in space group Cmcm. That structure has a formation energy of −0.917 eV per atom and 9.0 Å³ per atom, and is listed with 4 atoms in its primitive cell. On its own mesh of k-points, that structure's gap is zero in r²SCAN.", "The relaxed crystal is itself among the listed phases, one built by analogy with a form of MnB.", "No lower state came from starting with parallel or opposed spins.", "Its electrons could fill whole bands, but these overlap the next by at least 0.85 eV."]}, "run_times": {"relaxation_and_ground_state": ["The learned potential PET-OMat, first guess at the structure, which DFT may not use (8 atoms): 10 s on 4 vCPUs (Intel Xeon).", "r²SCAN single point, 9 runs (8 atoms): from 5 s (432 k-points, light settings) to 13 s (432 k-points, spin-polarised, light settings) on 4 vCPUs (AMD EPYC), summing to 85 s.", "r²SCAN single point, 2 runs (16 atoms, 240 k-points, spin-polarised, light settings): 9 s each on 16 vCPUs (AMD EPYC).", "r²SCAN relaxation (8 atoms, 540 k-points, 7 steps): 9 s on 16 vCPUs (AMD EPYC).", "r²SCAN single point with band energies (8 atoms, 600 k-points, bands at 482 k-points): 8 s on 16 vCPUs (AMD EPYC).", "Together these used 16 vCPU-minutes."]}}